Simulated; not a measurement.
{"formula": "Tl2MgNp3O12", "space_group": "P-1", "property": "Bader charges", "method": {"name": "r²SCAN+U (U = 1 eV on Np), with Bader's analysis of the density", "program": "our DFT code", "known_error": "In our tests on over 100 crystals, our DFT code's and VASP's mean charges of an element differed by 0.01 e in the median, and by about 0.3 e at most, in perchlorates, where our DFT code's match a calculation with all the electrons."}, "notes": ["Sites are numbered by element in the order of the structure's list, and are given only where an element's atoms differ by 0.05 e or more.", "A Bader charge is not an oxidation state: in a salt it's usually smaller, and in an alloy it also counts how the atoms share the space.", "Our own script averages the atoms' charges, and gives any maximum of the density on a bond between two like atoms of a non-metal or metalloid to those atoms.", "The values leave out spin–orbit coupling.", "The remaining notes are on the crystal's structure and ground state.", "The ground state's moments on neptunium are the spins alone, without the orbital moments that spin–orbit coupling brings. The real moments on neptunium, and their order, may be quite different, or they may vanish.", "With spin–orbit coupling a gap in r²SCAN+U is usually too narrow, so it needn't be nearer the real one than the gap without.", "r²SCAN+U can choose the wrong magnetic order, or give one to a crystal that really has none.", "With a U, an order of the f orbitals can distort a crystal far more than it really does."], "caution": "The crystal's structure or ground state is in some doubt; see the notes after the results.", "structure": {"cell": {"a": 7.389, "b": 7.401, "c": 7.465, "alpha": 64.67, "beta": 64.7, "gamma": 64.91}, "sites": [["Tl", "2i", 0.4914, 0.6586, 0.7026], ["Mg", "1a", 0, 0, 0], ["Np", "1b", 0, 0, 0.5], ["Np", "1c", 0, 0.5, 0], ["Np", "1d", 0.5, 0, 0], ["O", "2i", 0.0555, 0.0574, 0.6855], ["O", "2i", 0.0692, 0.6849, 0.0497], ["O", "2i", 0.0719, 0.6624, 0.7026], ["O", "2i", 0.2987, 0.9364, 0.344], ["O", "2i", 0.3138, 0.9472, 0.9315], ["O", "2i", 0.3355, 0.3139, 0.9428]], "relaxed_in": "r²SCAN+U (U = 1 eV on Np)", "starting_structure": "a calculated one from the Alexandria database"}, "values": {"mean_charges_e": {"Tl": 0.85, "Mg": 1.78, "Np": 2.95, "O": -1.03}, "charges_of_unlike_sites_e": {"Np1": 2.99, "Np2": 2.98, "Np3": 2.87, "O1": -0.97, "O2": -0.99, "O3": -1.01, "O4": -1.02, "O5": -1.07, "O6": -1.09}, "mean_basin_volumes_Å3": {"Tl": 35.6, "Mg": 4.6, "Np": 13.8, "O": 16.0}}, "ground_state": {"method": "r²SCAN+U", "program": "our DFT code", "energy_above_hull_meV_per_atom": 98, "magnetic_order": "ferromagnetic", "kind_of_order_is_decided_in_this_method": false}, "notes_on_the_results": {"notes": ["The basins leave out 3% of the cell, where the density is under 0.001 electrons per bohr³.", "The remaining notes are on the crystal's structure and ground state.", "The crystal's relaxation moved far from the starting structure.", "The crystal's relaxation began in space group R-3m with 18 atoms in the primitive cell, and didn't keep that symmetry.", "The magnetic order is undecided, since the lowest states are too close to rank with confidence. The spins lie 7.4 Å or more apart and hardly couple, so they would be paramagnetic at all but the lowest temperatures.", "The gap depends on the order: in r²SCAN+U and on the same k-points, another state, with opposed spins and no net moment, has a gap that is 0.05 eV wider."]}, "run_times": {"this_property": ["Our DFT code, r²SCAN+U single point with Bader charges (18 atoms, 144 k-points, spin-polarised): 1.7 min on 16 vCPUs (Intel Xeon)."]}}